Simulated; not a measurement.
{"formula": "Ce15B8N25", "space_group": "R-3c", "property": "relaxed structure and ground state", "method": {"name": "r²SCAN", "program": "dft", "in_general": "The crystal is relaxed with density functional theory in a plane-wave PAW code, using r²SCAN, a meta-GGA functional, with spin. DFT starts from a learned potential's guess (PET-MAD or PET-OMat) where that lies near the starting structure, and from the starting structure too where the guess goes far. A few collinear magnetic orders are tried wherever a moment survives, and the relaxation keeps the starting symmetry unless such an order lowers it. All this is at 0 K, for perfectly ordered crystals, without zero-point energy, spin–orbit coupling, a Hubbard U or long-range dispersion forces."}, "notes": ["r²SCAN leaves the 4f electron of trivalent Ce at the Fermi level, which can make an insulator a metal. A partly filled 4f shell has several states in r²SCAN, and a calculation can end in one that is up to 0.1 eV per atom above the lowest."], "structure": {"cell": {"a": 14.226, "c": 20.911}, "sites": [["Ce", "18e", 0.1501, 0, 0.25], ["Ce", "36f", 0.0019, 0.2612, 0.8376], ["Ce", "36f", 0.0182, 0.1605, 0.0705], ["B", "12c", 0, 0, 0.1653], ["B", "36f", 0.0257, 0.4637, 0.6266], ["N", "6b", 0, 0, 0], ["N", "36f", -0.0006, 0.2074, 0.9541], ["N", "36f", 0.0083, 0.4834, 0.4218], ["N", "36f", 0.0191, 0.1096, 0.8328], ["N", "36f", 0.0488, 0.4549, 0.8216]], "relaxed_in": "r²SCAN", "starting_structure": "a measured one from the Crystallography Open Database", "before_relaxation": {"space_group": "R-3c", "cell": {"a": 14.5, "c": 21.155}, "sites": [["Ce", "18e", 0.1494, 0, 0.25], ["Ce", "36f", 0.0018, 0.2597, 0.8373], ["Ce", "36f", 0.0161, 0.158, 0.0719], ["B", "12c", 0, 0, 0.165], ["B", "36f", 0.029, 0.469, 0.626], ["N", "6b", 0, 0, 0], ["N", "36f", 0.003, 0.207, 0.957], ["N", "36f", 0.0077, 0.4833, 0.4203], ["N", "36f", 0.0147, 0.1063, 0.8333], ["N", "36f", 0.044, 0.453, 0.821]]}}, "values": {"volume_Å3_per_atom": 12.73, "density_g_per_cm3": 6.9, "formation_energy_eV_per_atom": -1.607, "cohesive_energy_eV_per_atom": 6.37, "band_gap_eV": 0.0, "magnetic_order": "ferromagnetic", "net_spin_moment_μB_per_formula_unit": 9.0, "largest_atomic_spin_moment_μB": 0.61}, "measured": ["The calculation began from the structure of COD 1511691 (Gaude et al., Journal of Solid State Chemistry, 1985, doi:10.1016/0022-4596(85)90311-1)."], "notes_on_the_results": {"notes": ["Relaxed Ce₁₅B₈N₂₅: space group R-3c, 96 atoms in the primitive cell, 12.73 Å³ per atom, 6.90 g/cm³", "Neighbours: Ce1 has 8 N at 2.39 to 2.73 Å, 4 B (2 at 2.75 and 2 at 2.77 Å) and 10 Ce at 3.64 to 3.76 Å. Ce2 has 8 N at 2.29 to 2.88 Å, 5 B (3 at 2.83 to 3.00 and 2 at 3.70 to 3.92 Å) and 9 Ce at 3.57 to 3.93 Å [2 more N at 4.02 to 4.10 Å]. Ce3 has 9 N at 2.34 to 3.00 Å, 5 B (3 at 2.91 to 2.94 and 2 at 3.76 to 3.90 Å) and 9 Ce at 3.57 to 3.93 Å. B1 and B2 have 3 N at 1.44 to 1.48 Å. N1 has 6 Ce at 2.62 Å. N2, N3 and N5 have 1 B at 1.45 to 1.48 Å and 5 Ce at 2.34 to 3.00 Å. N4 has 1 B at 1.44 Å and 5 Ce (2 at 2.29 to 2.39 and 3 at 2.72 to 2.84 Å).", "Formation energy: −1.607 eV per atom, from fcc Ce (space group Fm-3m), α-rhombohedral B (space group R-3m) and N₂ molecules.", "Magnetism: undecided, since a doubled cell would be over our limit of 160 atoms, and so no order that alternates from cell to cell was tried. The results here are for the lowest order that was found without doubling the cell, which is ferromagnetic, with a net moment of 9.00 μB per formula unit (μ₀M = 0.172 T). There too, the lowest states are too close to rank with confidence. The pairs that N bridges at over 140° are Ce–N–Ce at 5.12 to 5.44 Å (154 to 180°). The moments within atomic spheres, whose radii are about 0.4 of each atom's shortest bond and so grow with it, are Ce1 0.54, Ce2 0.49, Ce3 0.61, N1 −0.08 μB.", "This is the lowest state found from 80 collinear starts. On the structure relaxed from parallel spins, rougher runs with fewer k-points give the states these energies in meV per Ce, by the share of pairs that are opposed: parallel, 0; 1/12 of Ce2–Ce3 at 3.57 Å, 1/12 at 5.12 Å, 1/12 of Ce1–Ce3 at 5.18 Å and 1/12 at 5.21 Å, +1.1; 3/4 of Ce2–Ce3 at 3.57 Å, 1/4 at 5.12 Å, 3/4 of Ce1–Ce3 at 5.18 Å and 1/4 at 5.21 Å, +3.3. The list leaves out further states, from +3.4 up.", "Band gap (r²SCAN): none, or under 0.05 eV, as the valence and conduction bands touch or nearly do. The density of states at the Fermi level, averaged over about 0.1 eV, is 0.87 per eV per atom. Its spin polarisation is 100%, in favour of the majority spin. It is a half-metal: the minority spin has a gap of 1.24 eV, with the Fermi level 1.13 eV above the gap's lower edge."]}, "run_times": {"this_calculation": ["The learned potential PET-MAD, first guess at the structure, which DFT may not use (96 atoms): 20 s on 4 vCPUs (AMD EPYC).", "r²SCAN single point, 16 runs (96 atoms): from 2.3 min (32 k-points, light settings) to 69 min (72 k-points, spin-polarised) on 16 vCPUs, summing to 4.4 h.", "r²SCAN single point, 67 runs (96 atoms, 32 k-points, spin-polarised, light settings): 33 min to 2.8 h each on 32 vCPUs, summing to 95 h.", "r²SCAN relaxation, 2 runs (96 atoms, 50 k-points): 12 min (8 steps) and 2.8 h (spin-polarised, 9 steps) on 16 vCPUs.", "r²SCAN relaxation (96 atoms, 50 k-points, spin-polarised, 12 steps): 8.9 h on 32 vCPUs (AMD EPYC).", "r²SCAN single point, with its SCF unconverged, 67 runs (96 atoms, 32 k-points, spin-polarised, light settings): 12 to 52 min each on 16 vCPUs, summing to 35 h.", "r²SCAN single point, with its SCF unconverged, 4 runs (96 atoms, 108 k-points, spin-polarised): 2.6 to 4.1 h each on 32 vCPUs, summing to 13 h.", "r²SCAN relaxation, with its SCF unconverged, 3 runs (96 atoms, 50 k-points, spin-polarised): 31 min to 1.9 h each on 16 vCPUs (AMD EPYC), summing to 4.0 h.", "r²SCAN relaxation, out of memory (96 atoms, 50 k-points, spin-polarised): 37 s on 32 vCPUs (AMD EPYC).", "r²SCAN single point, out of memory, 2 runs (96 atoms, 108 k-points, spin-polarised): 4 to 7 s each on 32 vCPUs (Intel Xeon).", "r²SCAN single point with band energies, 2 runs (96 atoms, 108 k-points, spin-polarised): 38 min (bands at 11 k-points) and 45 min (bands at 32 k-points) on 16 vCPUs (Intel Xeon).", "Together these used 4516 vCPU-hours."]}}